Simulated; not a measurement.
{"formula": "NiRh5Ir6", "space_group": "Immm", "property": "orbital make-up of the electronic states", "method": {"name": "r²SCAN, with Löwdin's projections of the states", "program": "our DFT code", "known_error": "In our tests on 61 crystals, our DFT code and VASP agreed within 0.05 eV on a centre and 1 point on a share nine times in ten, but another choice of orbitals often changes a share by 10 to 60% of itself, and typically moves a centre by 0.1 eV, or by 0.3 for an early metal's d and 0.7 for a metal's p."}, "notes": ["Our DFT code projects the states on free atoms' orbitals, made orthogonal by Löwdin's method, and our own script averages over energy, so counts and shares are approximate.", "A shell's centre is the mean energy of the middle 80% of its filled states, over all its element's atoms, and its marks are the means around their 10% and 90% points. Its count includes its share of the bonds, so a formally empty shell has one too.", "Energies are from the Fermi level, and states are counted down to −12 eV. A shell may have gaps between its marks, so its centre is a mean and needn't be a level. Weight in a distant band can pull a mark far out, and the centre too.", "Densities of states are of both spins, and are converged to about 5%, except beside narrow peaks and in dips. Those at the Fermi level are averaged over about 0.1 eV, so beside a steep edge they take in its tail.", "The rest of the states lies in shells that aren't named, such as most elements' outer s, or in no orbital, as between the atoms. Most metals' empty p shells aren't projected on, so their neighbours' counts and shares take in part of that weight.", "These states are calculated without spin–orbit coupling, which would split Ir 5d.", "The remaining notes are on the crystal's structure and ground state.", "r²SCAN can give a metal moments that are too large, or that the real one lacks, and can choose the wrong order."], "structure": {"cell": {"a": 3.802, "b": 7.602, "c": 11.414}, "sites": [["Ni", "2a", 0, 0, 0], ["Rh", "2d", 0.5, 0, 0.5], ["Rh", "4i", 0, 0, 0.3323], ["Rh", "4j", 0.5, 0, 0.1666], ["Ir", "4h", 0, 0.2526, 0.5], ["Ir", "8l", 0, 0.2484, 0.1655]], "relaxed_in": "r²SCAN", "starting_structure": "a calculated one from the Alexandria database"}, "values": {"filled_shells": {"Ni 3d": {"electrons_per_atom": 8.7, "centre_eV": -2.19, "lower_mark_eV": -4.3, "upper_mark_eV": -0.6}, "Rh 4d": {"electrons_per_atom": 8.1, "centre_eV": -3.44, "lower_mark_eV": -6.2, "upper_mark_eV": -0.9}, "Ir 5d": {"electrons_per_atom": 7.8, "centre_eV": -3.65, "lower_mark_eV": -6.3, "upper_mark_eV": -0.8}}, "states_at_the_fermi_level_per_eV_per_atom": 1.13, "mean_states_per_eV_per_atom_in_ranges_from_the_fermi_level": {"−1.5 to 0 eV": 1.14, "−0.3 to 0 eV": 1.1, "0 to 0.3 eV": 1.19, "0 to 1.5 eV": 1.03}, "shares_at_the_fermi_level_percent": {"Ir 5d": 46, "Rh 4d": 40, "Ni 3d": 9, "the rest": 5}, "states_at_the_fermi_level_per_eV_per_atom_of_its_element": {"Ni 3d": 1.24, "Rh 4d": 1.09, "Ir 5d": 1.04}}, "ground_state": {"method": "r²SCAN", "program": "our DFT code", "energy_above_hull_meV_per_atom": 36, "magnetic_order": "ferromagnetic"}, "notes_on_the_results": {"notes": ["Within 1.5 eV of the Fermi level the density of states, per eV and atom and averaged over about 0.1 eV, is highest (1.38) at +0.45 eV. Within 1.5 eV of the Fermi level it is lowest (0.34) at the upper end of that range."]}, "run_times": {"this_property": ["Our DFT code, r²SCAN single point with density of states (12 atoms, 10×10×10 k-mesh, 19×19×19 k-mesh for the density of states, spin-polarised): 17 min on 16 vCPUs (Intel Xeon)."]}}